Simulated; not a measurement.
{"formula": "Yb3SbIBr2", "space_group": "P4/mmm", "property": "band gap", "method": {"name": "HSE06, without phonons or spin–orbit coupling, but for the values that name the coupling", "program": "dft", "known_error": "In our tests on two compounds of divalent ytterbium, HSE06's gap without spin–orbit coupling was 0.3 and 0.85 eV narrower than the measured one."}, "notes": ["The change that spin–orbit coupling makes to the gap is from HSE06 made self-consistent with it.", "HSE06 puts ytterbium's filled 4f levels too high, so a gap that starts from them is too narrow, and far too narrow with the coupling.", "The remaining notes are on the crystal's structure and ground state.", "r²SCAN binds trivalent Yb too weakly, by about 0.6 eV for each Yb atom beyond its usual error, and divalent YbCl₂ by 0.4, in our tests against measurement."], "caution": "The crystal's structure or ground state is in some doubt; see the notes after the results.", "values": {"band_gap_eV": 1.21, "gap_type": "direct", "valence_top_at": "Γ", "conduction_bottom_at": "Γ", "least_direct_gap_eV": 1.21, "band_gap_with_spin_orbit_eV": 0.96, "least_direct_gap_with_spin_orbit_eV": 0.96}, "structure": {"cell": {"a": 6.124, "c": 5.974}, "sites": [["Yb", "1a", 0, 0, 0], ["Yb", "2e", 0, 0.5, 0.5], ["Sb", "1b", 0, 0, 0.5], ["I", "1d", 0.5, 0.5, 0.5], ["Br", "2f", 0, 0.5, 0]], "relaxed_in": "r²SCAN+rVV10", "starting_structure": "a calculated one from the Open Quantum Materials Database"}, "ground_state": {"method": "r²SCAN+rVV10", "program": "dft", "energy_above_hull_meV_per_atom": 27, "band_gap_eV": 0.0, "band_gap_with_spin_orbit_eV": 0.0, "magnetic_order": "none"}, "notes_on_the_results": {"notes": ["The structure was relaxed as a metal's, since r²SCAN+rVV10 leaves it no gap.", "The remaining notes are on the crystal's structure and ground state.", "r²SCAN puts ytterbium's filled 4f states too high, which often closes a gap. In that functional the crystal's electrons nearly fill whole bands, so the real one may well be a semiconductor.", "Spin–orbit coupling takes the ground state's density of states at the Fermi level from 0.10 to 5.33 per eV per atom. So large a change may come from a sharp peak, and is then unreliable."]}, "run_times": {"this_property": ["HSE06 single point with band energies, 2 runs (7 atoms): 1.9 min (54 k-points, bands at 8 k-points) and 5.3 min (5×5×5 k-mesh, bands at 10 k-points) on 16 vCPUs (Intel Xeon).", "HSE06+SOC single point with band energies, 2 runs (7 atoms, 54 k-points): 6.7 min (bands at 2 k-points) and 6.8 min (bands at 3 k-points) on 32 vCPUs (Intel Xeon).", "Together these used 9.1 vCPU-hours."]}}